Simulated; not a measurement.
{"formula": "Rh4ZnB3", "space_group": "Pmmm", "property": "Bader charges", "method": {"name": "r²SCAN, with Bader's analysis of the density", "program": "our DFT code", "known_error": "In our tests on over 100 crystals, our DFT code's and VASP's mean charges of an element differed by 0.01 e in the median, and by about 0.3 e at most, in perchlorates, where our DFT code's match a calculation with all the electrons."}, "notes": ["Sites are numbered by element in the order of the structure's list, and are given only where an element's atoms differ by 0.05 e or more.", "A Bader charge is not an oxidation state: in a salt it's usually smaller, and in an alloy it also counts how the atoms share the space.", "Our own script averages the atoms' charges, and gives any maximum of the density on a bond between two like atoms of a non-metal or metalloid to those atoms.", "Electrons between the atoms, as in an electride, count as an atom's unless the density has a maximum there."], "structure": {"cell": {"a": 2.78, "b": 2.818, "c": 22.712}, "sites": [["Rh", "2q", 0, 0, 0.3076], ["Rh", "2r", 0, 0.5, 0.4183], ["Rh", "2s", 0.5, 0, 0.196], ["Rh", "2t", 0.5, 0.5, 0.0833], ["Zn", "1a", 0, 0, 0], ["Zn", "1d", 0.5, 0, 0.5], ["B", "2q", 0, 0, 0.1207], ["B", "2r", 0, 0.5, 0.2399], ["B", "2s", 0.5, 0, 0.3778]], "relaxed_in": "r²SCAN", "starting_structure": "a calculated one, made by putting other elements into a structure from the Materials Project or the Crystallography Open Database and relaxing it with the learned potential PET-OMat"}, "values": {"mean_charges_e": {"Rh": -0.25, "Zn": 0.46, "B": 0.17}, "charges_of_unlike_sites_e": {"Rh1": -0.14, "Rh2": -0.35, "Rh3": -0.13, "Rh4": -0.36}, "mean_basin_volumes_Å3": {"Rh": 14.3, "Zn": 11.4, "B": 6.8}}, "ground_state": {"method": "r²SCAN", "program": "our DFT code", "energy_above_hull_meV_per_atom": 47, "magnetic_order": "none"}, "run_times": {"this_property": ["Our DFT code, r²SCAN single point with Bader charges (16 atoms, 540 k-points): 13 s on 16 vCPUs (AMD EPYC)."]}}